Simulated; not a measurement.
{"formula": "PbSeO3", "space_group": "P2_1/m", "property": "electric field gradients and quadrupole couplings", "method": {"name": "r²SCAN", "program": "dft", "known_error": "In our tests on 74 crystals, 83 quadrupole couplings of various elements lay typically 10% from the measured ones, and within 25% four times in five, though small ones can be far off."}, "notes": ["The gradients are for atoms at rest. Vzz is the tensor's principal value of largest size. A coupling is the size of eQVzz/h, for the isotope's tabulated quadrupole moment Q (Stone, IAEA, INDC(NDS)-0833, 2021). A site's number counts its element's sites in the structure's order.", "Spin–orbit coupling is left out, which can move the gradients at and beside Pb. In our tests it moved some heavy elements' by next to nothing, and Bi's in Bi₂Se₃ by over half.", "We haven't compared a gradient at Pb with measurement, so the known error doesn't cover it.", "The remaining notes are on the crystal's structure and ground state.", "The gap in r²SCAN is typically 20 to 30% too narrow, by our tests.", "With spin–orbit coupling a gap in r²SCAN is usually too narrow, so it needn't be nearer the real one than the gap without."], "values": {"sites": {"Pb": {"Vzz_1e21_V_per_m2": -7.11, "asymmetry": 0.57}, "Se": {"Vzz_1e21_V_per_m2": -35.0, "asymmetry": 0.11}, "O1": {"Vzz_1e21_V_per_m2": 13.1, "asymmetry": 0.14, "Vzz_axis": "towards a neighbouring Se", "isotope": "17O", "quadrupole_coupling_size_MHz": 8.09, "highest_NQR_line_MHz": 2.42}, "O2": {"Vzz_1e21_V_per_m2": 12.9, "asymmetry": 0.15, "Vzz_axis": "towards a neighbouring Se", "isotope": "17O", "quadrupole_coupling_size_MHz": 8.0, "highest_NQR_line_MHz": 2.39}}}, "structure": {"cell": {"a": 4.568, "b": 5.537, "c": 6.593, "beta": 106.62}, "sites": [["Pb", "2e", 0.1304, 0.25, 0.3019], ["Se", "2e", 0.4096, 0.25, 0.8393], ["O", "2e", 0.7917, 0.25, 0.8798], ["O", "4f", 0.2941, 0.0148, 0.6657]], "relaxed_in": "r²SCAN", "starting_structure": "a measured one from the Crystallography Open Database"}, "ground_state": {"method": "r²SCAN", "program": "dft", "energy_above_hull_meV_per_atom": 0, "magnetic_order": "none"}, "notes_on_the_results": {"notes": ["By Löwdin's projections, O1's p orbital along the axis of Vzz holds 1.41 electrons, and the two across it 1.78 each on average; O2's p orbital along the axis of Vzz holds 1.40 electrons, and the two across it 1.77 each on average. These counts move charge from anions to cations, so they compare only between sites with like neighbours, and to about 0.03 electron. In our tests such counts followed large changes of a gradient, but not always those of about 10%."]}, "run_times": {"this_property": ["r²SCAN single point with electric field gradients (10 atoms, 240 k-points): 7 s on 4 vCPUs (AMD EPYC).", "r²SCAN single point (10 atoms, 240 k-points): 17 s on 4 vCPUs (AMD EPYC).", "Together these used 96 vCPU-seconds."]}}